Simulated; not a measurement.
{"formula": "GaCrF6", "space_group": "R-3", "property": "refractive index and optical absorption", "method": {"name": "r²SCAN+U by independent particles, moved to HSE06's gap, without excitons, local fields, phonons or spin–orbit coupling", "program": "dft", "known_error": "We have no test on magnets, and in our tests on 54 other crystals with direct gaps over 1.2 eV, it missed the refractive index measured below the gap by 3% on average."}, "notes": ["In a magnet one shift for all transitions is crude, and those within an ion's own shell, which colour many such crystals, are missing.", "The onsets share the error of HSE06's gap. In our tests on 44 magnetic insulators of 3d metals, HSE06 missed the measured gap, mostly an edge of absorption, by 0.7 eV on average, and was usually too wide.", "Coordinates of k are in the reciprocal axes of the conventional cell.", "The remaining notes are on the crystal's structure and ground state.", "In our tests on five chlorides and bromides, the gap in r²SCAN with a U was up to 1.5 eV too narrow. We have tested no fluoride, whose gap may be several eV too narrow.", "r²SCAN+U can choose the wrong magnetic order, or give one to a crystal that really has none."], "values": {"refractive_index_at_long_wavelengths": 1.52, "electronic_permittivity": 2.32, "refractive_index_at_589_nm": 1.53, "refractive_index_at_589_nm_by_polarisation": {"across c": 1.53, "along c": 1.54}, "birefringence_at_long_wavelengths": 0.004, "birefringence_at_589_nm": 0.004, "abbe_number": 68, "onset_of_direct_absorption_at_1_per_μm_eV": 5.61, "onset_above_band_gap_eV": 0.3, "onset_of_direct_absorption_at_10_per_μm_eV": 7.96, "direct_absorption_at_589_nm_per_μm": 0, "efficiency_of_an_ideal_solar_cell_0.5_μm_thick_by_direct_absorption_percent": 0.0}, "structure": {"cell": {"a": 4.938, "c": 13.195}, "sites": [["Ga", "3a", 0, 0, 0], ["Cr", "3b", 0, 0, 0.5], ["F", "18f", 0.0023, 0.3776, 0.7494]], "relaxed_in": "r²SCAN+U (U = 1 eV on Cr)", "starting_structure": "a calculated one, made by putting other elements into a structure from the Materials Project or the Crystallography Open Database and relaxing it with the learned potential PET-OMat"}, "ground_state": {"method": "r²SCAN+U", "program": "dft", "energy_above_hull_meV_per_atom": 1, "magnetic_order": "ferromagnetic"}, "notes_on_the_results": {"notes": ["Every transition is moved up by 1.71 eV, which makes the least direct gap 5.31 eV, as in HSE06. That is also its band gap.", "The transition across r²SCAN+U's least direct gap, at the zone-boundary point k = (0, 0.5, 1), is forbidden or nearly so: its Kane energy 2|p|²/m is under 0.01 eV. No transition at that point up to 3.0 eV higher has a mean Kane energy of 1 eV.", "Direct absorption that is under 1 per μm, but can still matter in a thick piece, begins at the least direct gap of 5.31 eV.", "The polarisations' onsets lie close together: their spread, from where one reaches 1 per μm to where all do, is 0.02 eV.", "Up to 12 eV, the mean ε₂, smoothed, has peaks of 0.21 at 5.9 eV, 1.5 at 8.4 eV, 3.3 at 9.7 eV and 1.9 at 10.9 eV."]}, "run_times": {"this_property": ["HSE06 single point (8 atoms, 4×4×4 k-mesh, spin-polarised): 21 s on 16 vCPUs (Intel Xeon).", "r²SCAN+U single point with independent-particle optics, 2 runs (8 atoms, 8×8×8 k-mesh, spin-polarised): 24 s (1 k-point for the optics, 19 empty bands) and 9.6 min (27 empty bands) on 4 vCPUs (AMD EPYC).", "Together these used 46 vCPU-minutes."]}}